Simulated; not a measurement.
{"formula": "Zn2InSb2", "space_group": "I4/mmm", "property": "Bader charges", "method": {"name": "r²SCAN+rVV10, with Bader's analysis of the density", "program": "our DFT code", "known_error": "In our tests on over 100 crystals, our DFT code's and VASP's mean charges of an element differed by 0.01 e in the median, and by about 0.3 e at most, in perchlorates, where our DFT code's match a calculation with all the electrons."}, "notes": ["A Bader charge is not an oxidation state: in a salt it's usually smaller, and in an alloy it also counts how the atoms share the space.", "Our own script averages the atoms' charges, and gives any maximum of the density on a bond between two like atoms of a non-metal or metalloid to those atoms.", "Electrons between the atoms, as in an electride, count as an atom's unless the density has a maximum there.", "The values leave out spin–orbit coupling."], "structure": {"cell": {"a": 4.001, "c": 15.316}, "sites": [["Zn", "4d", 0, 0.5, 0.25], ["In", "2a", 0, 0, 0], ["Sb", "4e", 0, 0, 0.3704]], "relaxed_in": "r²SCAN+rVV10", "starting_structure": "a calculated one from the Alexandria database"}, "values": {"mean_charges_e": {"Zn": 0.22, "In": 0.47, "Sb": -0.45}, "mean_basin_volumes_Å3": {"Zn": 16.0, "In": 27.5, "Sb": 31.6}}, "ground_state": {"method": "r²SCAN+rVV10", "program": "our DFT code", "energy_above_hull_meV_per_atom": 139, "magnetic_order": "none"}, "run_times": {"this_property": ["Our DFT code, r²SCAN+rVV10 single point with Bader charges (5 atoms, 800 k-points): 17 s on 4 vCPUs (Intel Xeon)."]}}